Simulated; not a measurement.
{"material": "amorphous In₂O₃", "defect": "electrons trapped by the film itself, singly and as a closed-shell pair", "method": "These results are calculated by density functional theory, in the hybrid HSE06 unless a key names another functional. The film is modelled by 6 periodic cells, with no surface, which were chosen from 8 for a low energy and a wide gap. First the learned potential PET-MAD-S 1.6 quenched them from the melt at about 60 K/ps, with springs to keep hot anions from pairing. r²SCAN then aged each by keeping whichever of over 100 local disturbances lowered it, and r²SCAN+rVV10 relaxed it to zero stress. Plain r²SCAN then relaxed its atoms once more. Each site is one cell, with the deepest trap that was found in it at each charge. A pair can lie elsewhere than a single carrier, or switch several bonds, so U needn't be one trap's. Our plane-wave PAW DFT code relaxed each charge at fixed volume and spin, first in r²SCAN (500 eV) from distorted starts and from the neighbouring charges' structures, and then in HSE06 (450 eV) from the best of those, at the k-point (¼, ¼, ¼), with Γ too for the band edges. Spin–orbit coupling and zero-point motion are left out. Charged cells have Kumagai and Oba's correction, and vertical levels that of Gake et al., both in our own code, with the film's dielectric constants from perturbation theory in r²SCAN, at Γ in one to three of its cells.", "known_error": "In our tests, mostly on vacancies, H and main-group guests in oxides and nitrides, a site's thermodynamic level in HSE06 moved by 0.05 eV in VASP at the same structures (root mean square), by 0.2 in a cell four times as large, and by 0.2 with 60% more starts, which moved a mean of six sites by 0.1. Most hardly moved, and a few by 1 eV or more. Those starts moved HSE06's vertical levels by 0.4 eV, and formation energies in both HSE06 and r²SCAN by 0.2, apart from two sites in Si₃N₄. Where we compared them, HSE06's gaps of such cells lay from about 1.5 eV under measured ones (SiO₂ and AlN) to about 1 over (Nb₂O₅), so whether a level near an edge is in a real film's gap isn't settled.", "check_against_measurements": "In HSE06, eleven vertical levels in amorphous oxides were 0.9 eV from measured absorption, photoemission and detrapping energies (root mean square), which misses our bar of 0.6, though an absorption also has the attraction that these leave out. The error in a change was 1.2 eV, against 2.1 for predicting none. HSE06's thermodynamic levels in two silicate glasses failed against redox potentials in melts: under 80% of pairs were in order, and changes were worse than predicting none. A melt compensates each charge and these cells don't, and the errors follow the defect's charge, by about 1 eV for each unit.", "definitions": "A level is the Fermi level at which two relaxed charges are equal in energy, whatever barrier lies between them. A vertical level keeps the atoms of its first charge, and has no attraction between electron and hole. Each method's edges are its own highest filled and lowest empty levels of the same cell with nothing added. They can be tail states, and they and the film's own traps can lie on the miscoordinated atoms that a fast quench leaves. U is the level at which a charge gains an electron less that at which it loses one. A carrier counts as spread if under about half of it lies in a sphere of 15 atoms' volume. So small a cell can't hold a shallow, hydrogen-like state. A state with no unpaired electron is spin-restricted. Each method has its own state of each charge, which is the lowest that it found, except that one with a spread carrier has to be 0.7 eV lower to count. Charges that weren't tried can be lower, as the film itself can trap further carriers. A bond is any contact within 0.45 Å of the covalent radii's sum that no third atom bridges at over 80°. An atom's spin or share is that in its Voronoi cell.", "charges_tried": ["0", "−1", "−2"], "site": "6 of 6", "the_host_cells_atoms_by_number_of_bonds_in_r2scan": {"In": {"4": 2, "5": 14, "6": 26}, "O": {"3": 18, "4": 45}}, "structure_before_relaxing_made_from_the_r2scan_host": {"lattice_angstrom": [[11.259, -0.035, -0.654], [-0.027, 11.028, 0.091], [-0.638, 0.089, 11.024]], "positions_angstrom": {"In1": [0.72, 10.88, 9.2], "In2": [7.15, 8.45, 10.65], "In3": [4.49, 6.58, 10.65], "In4": [0.12, 1.04, 3.7], "In5": [6.17, 4.48, 4.5], "In6": [6.63, -0.08, 4.91], "In7": [7.61, 6.42, 7.94], "In8": [10.41, 7.83, 2.29], "In9": [1.18, 4.99, 9.66], "In10": [8.27, 10.17, 2.39], "In11": [10.81, 8.02, 9.07], "In12": [3.63, 9.6, 10.62], "In13": [7.71, 7.74, 4.87], "In14": [8.23, 2.53, 2.06], "In15": [1.79, 7.67, 4.61], "In16": [1.99, 6.27, 1.59], "In17": [2.97, 4.67, 5.1], "In18": [6.49, 0.82, 10.46], "In19": [0.87, 2.53, 6.79], "In20": [9.32, 2.75, 8.66], "In21": [5.06, 8.12, 2.64], "In22": [4.71, 7.29, 5.83], "In23": [-0.7, 5.95, 6.53], "In24": [1.87, 10.05, 2.02], "In25": [1.62, 2.41, 0.79], "In26": [3.01, 10.61, 6.04], "In27": [4.08, 4.63, 8.11], "In28": [4.63, 3.55, 1.15], "In29": [5.5, 9.62, 8.06], "In30": [9.04, 2.07, 5.19], "In31": [2.17, 7.76, 7.84], "In32": [10.31, 10.77, -0.1], "In33": [6.56, 4.09, 10.12], "In34": [7.63, 5.96, 1.83], "In35": [10.71, 9.65, 5.24], "In36": [3.25, 1.99, 3.69], "In37": [8.71, 10.1, 7.73], "In38": [10.16, 5.12, -0.29], "In39": [6.27, 1.98, 7.12], "In40": [0.11, 4.35, 3.65], "In41": [3.28, 1.84, 8.97], "In42": [5.28, 0.47, 1.94], "O43": [10.8, 5.76, 1.65], "O44": [1.98, 3.65, 8.28], "O45": [2.46, 2.71, 5.44], "O46": [6.4, 7.57, 1.16], "O47": [0.03, 9.66, 11.04], "O48": [4.36, 3.42, 9.99], "O49": [8.71, 8.06, 8.79], "O50": [2.01, 0.73, 7.52], "O51": [0.33, 6.61, 8.25], "O52": [1.97, 5.71, 3.6], "O53": [1.72, 1.25, 10.27], "O54": [8.78, 3.69, 0.42], "O55": [10.75, 9.52, 7.48], "O56": [9.86, 0.67, 8.89], "O57": [3.73, 7.26, 1.06], "O58": [8.85, 0.79, 0.81], "O59": [7.88, 0.71, 6.55], "O60": [6.47, 7.98, 6.83], "O61": [3.58, 1.78, 1.6], "O62": [7.17, 2.28, 9.05], "O63": [5.83, 5.66, 8.89], "O64": [2.01, 9.12, 9.42], "O65": [6.0, 6.63, 4.13], "O66": [10.35, 10.03, 3.13], "O67": [0.6, 0.63, 1.64], "O68": [1.29, 2.82, 2.88], "O69": [7.2, 10.22, 9.25], "O70": [0.07, 6.41, 10.91], "O71": [4.99, 0.82, 3.92], "O72": [8.54, 7.45, 2.99], "O73": [7.96, 0.91, 3.56], "O74": [4.39, 3.87, 3.46], "O75": [1.46, 9.16, 6.14], "O76": [-1.11, 3.02, 7.43], "O77": [10.92, 0.86, 5.14], "O78": [4.58, 0.19, 9.49], "O79": [11.7, 4.45, 5.03], "O80": [3.84, 8.84, 7.1], "O81": [8.66, 9.43, 5.66], "O82": [3.89, 9.91, 1.58], "O83": [-0.4, 3.61, 10.58], "O84": [6.63, 9.36, 3.66], "O85": [3.76, 8.4, 4.26], "O86": [5.19, 0.07, 6.49], "O87": [10.0, 2.68, 3.29], "O88": [10.95, 7.44, 4.43], "O89": [6.58, 10.27, 0.96], "O90": [7.65, 4.31, 3.07], "O91": [8.5, 6.41, -0.04], "O92": [9.36, 9.09, 0.81], "O93": [2.63, 6.5, 6.2], "O94": [7.21, 3.11, 5.65], "O95": [1.22, 8.18, 2.58], "O96": [2.67, 4.4, 0.62], "O97": [8.54, 6.17, 6.06], "O98": [4.43, 2.69, 7.41], "O99": [2.13, 0.1, 3.97], "O100": [5.13, 8.39, 9.74], "O101": [6.36, 2.08, 1.05], "O102": [3.0, 6.17, 9.16], "O103": [8.54, 4.75, 8.85], "O104": [4.83, 5.14, 6.11], "O105": [6.05, 4.98, 0.72]}}, "gap_in_hse06_ev": 1.91, "gap_in_r2scan_ev": 0.88, "levels": [{"charges": "0/−1", "above_valence_edge_in_hse06_ev": null, "below_conduction_edge_in_hse06_ev": null, "notes_on_hse06": ["Here there is no value, as a carrier is spread over the cell at charge −1."]}, {"charges": "−1/−2", "above_valence_edge_in_hse06_ev": null, "below_conduction_edge_in_hse06_ev": null, "notes_on_hse06": ["Here there is no value, as a carrier is spread over the cell at charge −1 and −2."]}, {"charges": "0/−2", "above_valence_edge_in_hse06_ev": null, "below_conduction_edge_in_hse06_ev": null, "notes_on_hse06": ["Here there is no value, as a carrier is spread over the cell at charge −2."]}], "states_in_hse06": [{"charge": "0", "unpaired_electrons": 0, "lowest_of_the_charges_tried_at_fermi_levels": "throughout the gap", "unpaired_electrons_tried_in_either_method": [0], "starts": {"HSE06": 1, "r²SCAN": 1}, "largest_force_ev_per_angstrom": 0.011}, {"charge": "−1", "unpaired_electrons": 1, "carriers": "some spread over the cell", "atoms_with_most_spin": [{"atom": "In26", "spin": 0.03, "bonds": "O at 2.11, O at 2.19, O at 2.23, O at 2.25, O at 2.27 Å"}], "unpaired_electrons_tried_in_either_method": [1], "starts": {"HSE06": 6, "r²SCAN": 11}, "largest_force_ev_per_angstrom": 0.007}, {"charge": "−2", "unpaired_electrons": 0, "carriers": "some spread over the cell", "unpaired_electrons_tried_in_either_method": [0], "starts": {"HSE06": 1, "r²SCAN": 26}, "largest_force_ev_per_angstrom": 0.047, "relaxed_positions_of_atoms_that_moved_over_0.15_angstrom": {"O72": [8.58, 7.3, 3.03]}}]}